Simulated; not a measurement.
{"formula": "CsHg2Np3Cl12", "space_group": "C2/m", "property": "plasma frequency and Fermi velocity", "method": {"name": "r²SCAN+U (U = 1 eV on Np)", "program": "The DFT code and BoltzTraP2 26.3.1", "known_error": "In our tests on 28 metals, its plasma frequencies missed the measured ones by 13% in the median and were mostly too high, most of all in the magnets Fe and FeSn, at 1.7 and 2.6 times the measured."}, "notes": ["BoltzTraP2 interpolated the bands from 1972 irreducible k-points. The sums over the Fermi surface are at 300 K, without spin–orbit coupling. The plasma frequency is Drude's, unscreened. All electrons are taken to have one mean free path λ, which isn't calculated. Correlations that make electrons heavier are left out.", "In reality an actinide's 5f bands are much changed by spin–orbit coupling and by correlation, which are left out, so these figures are only a rough guide wherever those bands reach the Fermi level.", "These figures depend on the U, and this method can leave a real Mott insulator metallic.", "These are the figures of the magnetic order that is given, and can change much with that order.", "The remaining notes are on the crystal's structure and ground state.", "The ground state's moments on neptunium are the spins alone, without the orbital moments that spin–orbit coupling brings. The real moments on neptunium, and their order, may be quite different, or they may vanish.", "r²SCAN+U can choose the wrong magnetic order, or give one to a crystal that really has none.", "With a U, an order of the f orbitals can distort a crystal far more than it really does."], "caution": "Some of these results are doubtful; see the notes after them.", "values": {"plasma_frequency_eV": 0.36, "rms_fermi_velocity_1e5_m_per_s": 1.57, "resistivity_times_mean_free_path_1e-16_ohm_m2": 840, "lowest_plasma_frequency_eV": 0.03, "highest_plasma_frequency_eV": 0.58, "resistivity_times_mean_free_path_along_best_axis_1e-16_ohm_m2": 396, "resistivity_times_mean_free_path_along_worst_axis_1e-16_ohm_m2": null, "spin_polarisation_of_current_percent": 100}, "structure": {"cell": {"a": 14.719, "b": 10.392, "c": 8.803, "beta": 113.06}, "sites": [["Cs", "2a", 0, 0, 0], ["Hg", "4i", 0.4422, 0, 0.6063], ["Np", "2c", 0, 0, 0.5], ["Np", "4e", 0.25, 0.25, 0], ["Cl", "4i", 0.1528, 0, 0.4378], ["Cl", "4i", 0.2627, 0, 0.1134], ["Cl", "8j", 0.0766, 0.1843, 0.7284], ["Cl", "8j", 0.1396, 0.3049, 0.1636]], "relaxed_in": "r²SCAN+U (U = 1 eV on Np)", "starting_structure": "a calculated one from the Alexandria database"}, "ground_state": {"method": "r²SCAN+U", "program": "dft", "energy_above_hull_meV_per_atom": 190, "magnetic_order": "ferromagnetic", "kind_of_order_is_decided_in_this_method": false}, "notes_on_the_results": {"notes": ["The plasma frequency is 0.58 eV at 13° from [10−1], 0.25 along b and 0.03 at 17° from [101], with a root mean square of 0.36.", "The resistivity times λ is 396 × 10⁻¹⁶ Ω m² at 13° from [10−1], 973 along b and 61000 at 17° from [101], with a harmonic mean of 840. A product of over 999 isn't given as a value, since it is only rough, and the k-mesh's noise can make it far too low.", "The mean plasma frequency is 0.36 eV for the majority spin and 0.00 eV for the minority spin, which add in squares. In these sums the two spins have 0.07 and 0.00 states per eV and atom. With one relaxation time, the current's spin polarisation is 100%, in favour of the majority spin.", "A plasma frequency under 0.2 eV may be mostly the k-mesh's noise.", "In this method it has few carriers, whose number rests on a slight overlap of the bands, so these figures are only rough.", "The remaining notes are on the crystal's structure and ground state.", "The crystal's relaxation began in space group R-3m with 18 atoms in the primitive cell, and didn't keep that symmetry.", "The magnetic order is undecided, since the lowest states are too close to rank with confidence.", "The crystal comes out as a metal with its U, which suits insulators: a U favours moments, and an order of charges or orbitals that would open a gap can be missed.", "Spin–orbit coupling takes the ground state's density of states at the Fermi level from 0.11 to 0.17 per eV per atom."]}, "run_times": {"this_property": ["r²SCAN+U single point with band energies, 16 runs (18 atoms, 150 k-points, spin-polarised): from 2.5 min (bands at 245 k-points) to 10 min (bands at 320 k-points) on 16 vCPUs, summing to 1.7 h.", "BoltzTraP2, band interpolation and Boltzmann transport, 5 runs (18 atoms, 7 bands): from 3 s (114 irreducible k-points) to 18 s (1,972 irreducible k-points) on 4 vCPUs (AMD EPYC), summing to 32 s.", "Together these used 27 vCPU-hours."]}}